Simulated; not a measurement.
{"formula": "PrInO3", "space_group": "Pnma", "property": "point defect", "of": {"defect": "Sn on In's site"}, "method": {"name": "r²SCAN supercell at one k-point, searched from several starting structures in PBEsol, corrected for its size, and set against HSE06's band edges", "program": "VASP 6.6.1, with our DFT code for the band edges and the permittivity, and pydefect 0.10.1 for the correction", "known_error": "Twenty donors' levels were 0.15 eV from measured ones on average, but the seven deeper than 0.1 eV were 0.4 off and the worst 1.4; formation energies were 0.5 eV off for Schottky and Frenkel pairs, nearly all in halides, and a like calculation of neutral oxygen vacancies was 0.8 eV off."}, "notes": ["Charges from +1 to −1 were calculated, in a supercell of 80 atoms whose images lie 11.4 Å apart. There, at one mean-value k-point, away from Γ, VASP relaxed eleven defect structures with PBEsol, and then, with r²SCAN, the best at each charge that the defect held. A relaxation stops, often at its first step in the second functional, once it is predicted to gain under 4 meV more in the first or 8 meV in the second, and that gain is counted. One that runs out of steps may have up to 50 meV left. The size correction (after Kumagai and Oba) uses a static permittivity of 18 to 22 by axis.", "Aligned by the mean electrostatic potential, HSE06's valence-band top lies 0.67 eV below r²SCAN's, and its conduction-band bottom 0.14 eV above r²SCAN's, whose gap is 3.40 eV with the supercell's settings. The 4f electrons of Pr are held in the core, so any band edge, level or trapping that they would bring is left out. Unless it is said below, a deep level stays put while those edges move, so its depth changes by that edge's shift.", "The competing phases have Pr only as trivalent, so a real phase with another valence could raise the defect's least cost.", "The remaining notes are on the crystal's structure and ground state.", "Pr is calculated as trivalent, with its 4f electrons held in the core, so their moment and levels are left out. Its PAW file is pslibrary's, regenerated with an added f projector that was set by agreement with VASP.", "Pr's filled 4f level can really lie above the anions' bands, and narrow the gap greatly.", "The gap in r²SCAN is usually too narrow, unless a real 4f level lies inside it."], "caution": "Some of these results are doubtful; see the notes after them.", "structure": {"cell": {"a": 5.958, "b": 8.205, "c": 5.676}, "sites": [["Pr", "4c", 0.0606, 0.25, 0.4812], ["In", "4a", 0, 0, 0], ["O", "4c", 0.4526, 0.25, 0.6182], ["O", "8d", 0.1971, 0.5618, 0.6945]], "relaxed_in": "r²SCAN", "starting_structure": "a calculated one from the Materials Project"}, "values": {"host_band_gap_eV": 4.21, "stable_charges": [1, 0], "further_charges_may_be_stable": true, "transition_levels": [{"charges": "+1/0", "above_valence_band_eV": null, "below_conduction_band_eV": null}], "formation_energy_with_fermi_level_at_valence_band_top_eV": {"+1": -2.77, "0": null, "-1": 5.94}, "formation_energy_with_fermi_level_in_mid_gap_eV": -0.67, "growth_for_these_energies": {"favours_the_defect": "most", "chemical_potentials_from_elements_at_0_K_eV": {"Sn": 0.0, "In": -0.06}, "in_equilibrium_with": ["elemental Sn", "solid Pr₂O₃ from the Materials Project", "solid Pr₂Sn₂O₇ from the Materials Project"]}, "unpaired_electrons": {"+1": 0, "0": 1}}, "ground_state": {"method": "r²SCAN", "program": "our DFT code", "energy_above_hull_meV_per_atom": 0, "magnetic_order_without_4f_moments": "none"}, "notes_on_the_results": {"notes": ["It isn't known whether the defect can turn negative.", "At a charge of +1, it has 6 O at 2.09 Å, where In had 6 O at 2.17 Å. At a charge of 0 the defect has the localised electron. 30% of its orbital is on one Sn. The Sn's 6 bonds to O, of 2.09 Å, lengthen by 0.10 Å.", "At a charge of −1 the extra electrons spread widely from each of the search's usual starting structures that settled in PBEsol, whose conduction band lies too low. So four distorted starting structures were relaxed again at a k-point where that band lies 0.60 eV higher. The lowest structure that kept those electrons localised was relaxed in r²SCAN at the usual k-point, and kept them there too.", "These further numbers aren't settled. The distortion that traps the electron costs 1.00 eV, so that its light would peak at 3.16 eV.", "At a charge of 0 the electron is loosely trapped. In our tests such ones came out up to 1.1 eV deeper than in HSE06, so that charge's energy and levels aren't settled.", "These numbers aren't settled, and are only for information. With the Fermi level at the valence-band top, the formation energy came out at 1.39 eV at a charge of 0. A localised carrier's energy is from an orbital of the distorted cell without it, and moves with its band edge from r²SCAN to HSE06. Counted from the valence-band top, the runs put the level (+1/0) at 4.16 eV.", "O₂ is taken as no richer than at 1000 K and 1 bar, and all else is at 0 K. With the Fermi level less than 2.77 eV above the valence-band top its energy is below zero, so it would form until it had pushed the Fermi level back.", "Only the nearest neighbours are listed, so longer bonds may be left out. HSE06 often makes so wide a gap too narrow, by a few tenths of an eV or, in the widest, by over 2 eV, so levels may lie further from one edge or both than is given, and one just inside the true gap may be missed. The edges' error also passes into the formation energies of charged states, and of those with a shallow or localised carrier.", "The remaining notes are on the crystal's structure and ground state.", "Learned potentials relaxed some other structures of this formula and put them higher, and DFT didn't calculate them, so one may still be lower."]}, "run_times": {"this_property": ["Our DFT code, r²SCAN single point (20 atoms, 36 k-points): 7 s on 4 vCPUs (AMD EPYC 9R45).", "Our DFT code, HSE06 single point with band energies (20 atoms, 24 k-points, bands at 2 k-points): 57 s on 16 vCPUs (AMD EPYC).", "Our DFT code, r²SCAN single point with band energies (20 atoms, 64 k-points, bands at 4 k-points): 18 s on 4 vCPUs (Intel Xeon 6975P-C).", "Our DFT code, r²SCAN DFPT Γ-point phonons, permittivity and Born charges with their ground state (20 atoms, 36 k-points, 144-point k-mesh for the field's response in a reduced basis): 27 min on 4 vCPUs (Intel Xeon 6975P-C).", "pydefect, finite-size charge corrections, 15 runs: 2 to 3 s each on 4 vCPUs (AMD EPYC), summing to 38 s.", "Its runs, timed or not, include those on the perfect crystal, and any on an element, but not those behind its hull of competing phases."]}}